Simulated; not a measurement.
{"formula": "SrAu2Al5", "space_group": "Immm", "property": "electron–phonon coupling and superconductivity", "method": {"name": "Harmonic phonons and their coupling to the electrons by linear response in PBEsol, with spin–orbit coupling, and then the isotropic Eliashberg equations, with an assumed μ* of 0.13, the conventional value (arXiv:cond-mat/9604124), which we take at the phonons' root mean square energy", "program": "dft", "known_error": "In our tests on 11 heavy superconductors it gave 0.4 to 3.4 times the measured transition temperatures, and typically 0.8 times."}, "notes": ["The mesh of phonons stands for a supercell 11 Å wide. The electrons' smearing of 0.4 eV, with which the phonons were calculated, can hide a weak charge-density wave. For the sums over the Fermi surface, the phonons and their coupling were interpolated onto a much denser mesh.", "A transition temperature of zero means that none was found down to 0.1 K.", "Our own script gets the gap at 0 K, which is Δ and not 2Δ, from the isotropic transition by Mitrović's fit, the coherence length from that gap, and the penetration depth from λ and the plasma energy, as means over directions for a crystal without defects.", "It's in PBEsol since we don't run r²SCAN's linear response with spin–orbit coupling."], "caution": "Some of these results are doubtful; see the notes after them.", "structure": {"cell": {"a": 4.172, "b": 7.441, "c": 10.063}, "sites": [["Sr", "2a", 0, 0, 0], ["Au", "4j", 0.5, 0, 0.2532], ["Al", "2d", 0.5, 0, 0.5], ["Al", "8l", 0, 0.1864, 0.3544]], "relaxed_in": "r²SCAN", "starting_structure": "a calculated one from the Open Quantum Materials Database"}, "values": {"electron_phonon_coupling_lambda": 0.37, "lambda_by_the_element_that_moves": {"Sr": 0.04, "Au": 0.12, "Al": 0.2}, "three_lowest_branches_share_of_lambda_percent": 23, "most_strongly_coupled_share_of_the_zone_that_gives_half_of_lambda_percent": 45, "superconducting_temperature_K": 0.13, "superconducting_temperature_at_other_mu_star_K": {"0.10": 0.37, "0.16": 0}, "superconducting_temperature_anisotropic_K": 0.13, "superconducting_temperature_by_mcmillans_formula_K": 0.16, "superconducting_temperature_by_allen_and_dynes_formula_K": 0.16, "superconducting_gap_meV": 0.019, "london_penetration_depth_nm": 50, "coherence_length_nm": 5800, "sommerfeld_coefficient_with_phonon_enhancement_mJ_per_K2_per_mol_of_formula_units": 7.6, "states_of_both_spins_at_fermi_level_per_eV_per_atom": 0.29, "plasma_energy_eV": 4.6, "root_mean_square_fermi_speed_1e6_m_per_s": 0.73, "coupling_weighted_logarithmic_mean_phonon_energy_meV": 16, "coupling_weighted_root_mean_square_phonon_energy_meV": 21, "lambda_times_mean_square_phonon_energy_meV2": 160, "phonon_energy_below_which_half_of_lambda_lies_meV": 16, "highest_phonon_energy_meV": 50}, "ground_state": {"method": "r²SCAN", "program": "dft", "energy_above_hull_meV_per_atom": 14, "magnetic_order": "none"}, "notes_on_the_results": {"notes": ["The values aren't for the structure given, but for the one to which it relaxes again in PBEsol without spin–orbit coupling, where its volume is 1.1% smaller.", "The anisotropic transition temperature is from equations that let the gap vary over the Fermi surface, and follow the density of states away from the Fermi level. At a quarter of that temperature, the middle 90% of the states at the Fermi level have gaps of 0.017 to 0.023 meV, a spread of 33% of their mean. With a transition under 1 K, that spread is unsure, and isn't among the values.", "With an eighth of the points on the mesh for the Fermi surface, λ comes out within 1%, and the transition within 0.1 K. The full mesh's density of states is within 3% of the converged one. The phonons' own mesh wasn't refined. At q = (0, 0.5, 0.5) and q = (0.5, 0.5, 0) in the reciprocal axes of the cell that is given, where a distortion would double the primitive cell, the phonons are merely interpolated, so an instability there could be missed."]}, "run_times": {"this_property": ["PBEsol single point, 2 runs (8 atoms): 8 s (72 k-points) and 25 s (576 k-points) on 4 vCPUs (Intel Xeon).", "PBEsol relaxation (8 atoms, 288 k-points, 5 steps): 15 s on 4 vCPUs (Intel Xeon).", "PBEsol+SOC DFPT electron–phonon coupling with its ground state, Boltzmann resistivity and Eliashberg equations (8 atoms, 432 k-points, 16-point q-mesh, 8,192-point fine k- and q-mesh): 2.6 h on 60 vCPUs (Intel Xeon).", "Together these used 156 vCPU-hours."]}}